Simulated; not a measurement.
{"formula": "Rh2TaSi", "space_group": "I4/mmm", "property": "electric field gradients and quadrupole couplings", "method": {"name": "r²SCAN", "program": "dft", "known_error": "In our tests on 74 crystals, 83 quadrupole couplings of various elements lay typically 10% from the measured ones, and within 25% four times in five, though small ones can be far off."}, "notes": ["The gradients are for atoms at rest. Vzz is the tensor's principal value of largest size. A coupling is the size of eQVzz/h, for the isotope's tabulated quadrupole moment Q (Stone, IAEA, INDC(NDS)-0833, 2021).", "Spin–orbit coupling is left out, which can move the gradients at and beside Ta. In our tests it moved some heavy elements' by next to nothing, and Bi's in Bi₂Se₃ by over half."], "caution": "Some of these results are doubtful; see the notes after them.", "values": {"sites": {"Rh": {"Vzz_1e21_V_per_m2": 1.14, "asymmetry": 0.0}, "Ta": {"Vzz_1e21_V_per_m2": -0.85, "asymmetry": 0.0, "Vzz_axis": "along c", "isotope": "181Ta", "quadrupole_coupling_size_MHz": 65.2, "highest_NQR_line_MHz": 14.0}, "Si": {"Vzz_1e21_V_per_m2": 3.32, "asymmetry": 0.0}}}, "structure": {"cell": {"a": 3.881, "c": 7.579}, "sites": [["Rh", "4d", 0, 0.5, 0.25], ["Ta", "2a", 0, 0, 0], ["Si", "2b", 0, 0, 0.5]], "relaxed_in": "r²SCAN", "starting_structure": "a guess, made by putting other elements into a known structure and scaling its cell"}, "ground_state": {"method": "r²SCAN", "program": "dft", "energy_above_hull_meV_per_atom": 159, "magnetic_order": "none"}, "notes_on_the_results": {"notes": ["By Löwdin's projections, Ta's d orbitals hold 3.97 electrons, and dxy + dx²−y² − (dxz + dyz)/2 − dz² is +0.22, with z along the axis of Vzz. These counts move charge from anions to cations, so they compare only between sites with like neighbours, and to about 0.03 electron. A positive imbalance makes Vzz more positive, but uneven p orbitals, which aren't counted, often outweigh it.", "At Rh and Si, a coarser mesh of k-points may change the gradient by up to a quarter, or by 0.04 × 10²¹ V/m² where it is small."]}, "run_times": {"this_property": ["r²SCAN single point with electric field gradients (4 atoms, 18,000 k-points): 14 s on 16 vCPUs (AMD EPYC).", "r²SCAN single point with electric field gradients (4 atoms, 6,912 k-points): 22 s on 4 vCPUs (AMD EPYC).", "r²SCAN single point (4 atoms, 3,456 k-points): 15 s on 4 vCPUs (AMD EPYC).", "Together these used 6.2 vCPU-minutes."]}}